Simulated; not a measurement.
{"formula": "UNi4Al", "space_group": "F-43m", "property": "relaxed structure and formation energy", "method": {"name": "r²SCAN", "program": "dft", "known_error": "On compounds of Pa to Cm in our tests, with or without rVV10, it missed over 50 measured formation enthalpies by 0.07 to 0.08 eV per atom and 147 volumes by 2.2% on average."}, "notes": ["A learned potential took the relaxation's first steps, and DFT finished it. No distortion of lower symmetry was looked for, except any that an order of spins or orbitals brings, so the crystal may be unstable against one.", "The values with spin–orbit coupling rest on a further run, with no atom moved and the spins started along c. All the others leave it out. With Pa to Cm we haven't tested the coupling's effect on the formation energy against measurement, and it can differ much between functionals and between programs.", "The hull is built from a list of measured and predicted phases of these elements, in the same method. Most of those were relaxed by a learned potential and then loosely by DFT, which in a few left the potential's cell as it was.", "In our tests the cohesive energies of 22 transition metals missed by 0.4 eV per atom on average, and a compound carries its elements' errors in proportion.", "In our tests the cohesive energies of Th to Cm missed by up to 1 eV per atom.", "The states at the Fermi level are averaged over about 0.1 eV.", "Our list of phases has no other structure of this formula, so none was compared.", "A partly filled 5f shell has several states in r²SCAN, and a calculation can end in one that is up to 0.1 eV per atom above the lowest, with another gap and another ranking of the magnetic orders. In our tests, r²SCAN's volumes for metals with moments on uranium ran from 4% too small to 7% too large.", "The moments on uranium are the spins alone, without the orbital moment, which opposes the spin and is usually as large or larger. The real moments on uranium, and their order, may be quite different, and in many such metals they vanish.", "Uranium has no stable isotope, so this crystal is radioactive.", "DFT can miss strong correlation in the 5f bands of uranium, so the real states at the Fermi level may be quite different.", "r²SCAN can give a metal moments that are too large, or that the real one lacks, and can choose the wrong order."], "caution": "Some of these results are doubtful; see the notes after them.", "structure": {"cell": {"a": 6.848}, "sites": [["U", "4a", 0, 0, 0], ["Ni", "16e", 0.6233, 0.6233, 0.6233], ["Al", "4c", 0.25, 0.25, 0.25]], "relaxed_in": "r²SCAN", "before_relaxation": {"source": "a calculated one from the Materials Project", "space_group": "F-43m", "cell": {"a": 6.811}, "sites": [["U", "4a", 0, 0, 0], ["Ni", "16e", 0.6236, 0.6236, 0.6236], ["Al", "4c", 0.25, 0.25, 0.25]]}}, "values": {"formation_energy_eV_per_atom": -0.335, "energy_above_hull_meV_per_atom": 57, "cohesive_energy_eV_per_atom": 4.95, "band_gap_eV": 0.0, "states_at_fermi_level_per_eV_per_atom": 0.53, "unenhanced_sommerfeld_coefficient_mJ_per_K2_per_mol_of_atoms": 1.25, "density_g_per_cm3": 10.34, "volume_Å3_per_atom": 13.38, "magnetic_order": "ferrimagnetic", "kind_of_order_is_decided_in_this_method": true, "net_moment_μB_per_formula_unit": 0.51, "formation_energy_with_spin_orbit_eV_per_atom": -0.365, "band_gap_with_spin_orbit_eV": 0.0, "states_at_fermi_level_with_spin_orbit_per_eV_per_atom": 0.74, "dimensions_of_bonding": 3, "is_polar": false, "nearest_neighbours_Å": {"Ni–Ni": 2.39, "Ni–Al": 2.84, "U–Ni": 2.84}, "neighbours": {"U": "12 Ni at 2.84 Å and 4 Al at 2.97 Å", "Ni": "6 Ni (3 at 2.39 and 3 at 2.45 Å), 3 Al at 2.84 Å and 3 U at 2.84 Å [icosahedron]", "Al": "12 Ni at 2.84 Å and 4 U at 2.97 Å"}, "lowest_mixture_of_other_formulas": [{"formula": "Ni5Al3", "space_group": "Cmmm", "share_of_atoms": 0.444, "formation_energy_eV_per_atom": -0.559, "structure_is_from": "the Materials Project"}, {"formula": "UNi4", "space_group": "C2/m", "share_of_atoms": 0.37, "formation_energy_eV_per_atom": -0.24, "structure_is_by_analogy": true}, {"formula": "UNi", "space_group": "Fd-3m", "share_of_atoms": 0.185, "formation_energy_eV_per_atom": -0.295, "structure_is_from": "Alexandria"}], "energy_above_that_mixture_meV_per_atom": 57}, "notes_on_the_results": {"notes": ["The formation energy is relative to α-U, ferromagnetic fcc Ni and fcc Al.", "The relaxed crystal is itself among the listed phases, one from the Materials Project, and the Materials Project or the COD lists a sample in its space group.", "Spin–orbit coupling's change in the states at the Fermi level is so large that it may come from a sharp peak in the density of states, and is then unreliable."]}, "run_times": {"relaxation_and_ground_state": ["r²SCAN single point, 7 runs: from 6 s (6 atoms, 8×8×8 k-mesh, light settings) to 76 s (12 atoms, 256 k-points, spin-polarised, light settings) on 4 vCPUs (AMD EPYC), summing to 4.2 min.", "r²SCAN single point, 3 runs (spin-polarised): from 33 s (12 atoms, 500 k-points) to 37 s (24 atoms, 128 k-points, light settings) on 16 vCPUs (AMD EPYC), summing to 1.7 min.", "r²SCAN relaxation (6 atoms, 8×8×8 k-mesh, spin-polarised, 5 steps): 65 s on 4 vCPUs (AMD EPYC).", "r²SCAN relaxation (12 atoms, 500 k-points, spin-polarised, 5 steps): 2.0 min on 16 vCPUs (AMD EPYC).", "r²SCAN single point with band energies (6 atoms, 10×10×10 k-mesh, bands at 108 k-points, spin-polarised): 79 s on 4 vCPUs (AMD EPYC).", "r²SCAN single point with density of states (6 atoms, 6×6×6 k-mesh, 12×12×12 k-mesh for the density of states, spin-polarised): 28 s on 4 vCPUs (AMD EPYC).", "r²SCAN+SOC single point with density of states (6 atoms, 6×6×6 k-mesh, 12×12×12 k-mesh for the density of states): 82 s on 16 vCPUs (AMD EPYC).", "Together these used 1.8 vCPU-hours."]}}